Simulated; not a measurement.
{"material": "amorphous Hf₆₂Si₃₈ oxynitride with 11% N", "nominal_atomic_percent": {"Hf": 21.41, "N": 7.2, "O": 58.27, "Si": 13.12}, "how_its_cells_were_made": "The learned potential PET-MAD-S 1.6 cooled 6 melts of about 101 atoms (starting temperature 4200 to 4500 K) at 92 to 99 K/ps, with its pressure corrected to DFT's, to 45% of their starting temperature, and then to 300 K in a few ps. VASP, in r²SCAN+rVV10 without spin, then relaxed each glass's atoms and volume at 0 K. Springs kept the hot anions from pairing. So fast a quench leaves more disorder than a real glass has, and the composition may really crystallise or unmix.", "cell": "Number 1 of 6. One cell's values scatter about the glass's.", "atoms_in_the_cell": {"Hf": 22, "N": 8, "O": 60, "Si": 14}, "structure": {"method": "A learned potential's quench, last relaxed in r²SCAN+rVV10 by our DFT code.", "cubic_cell_side_angstrom": 10.922, "positions_angstrom": {"Hf": [[8.99, 2.33, 1.1], [6.56, 0.0, 10.67], [3.73, 0.1, 1.2], [8.37, 7.94, 10.35], [6.13, 5.49, 3.94], [10.55, 5.86, 5.48], [5.09, 9.8, 4.79], [2.98, 8.6, 2.97], [0.69, 0.52, 2.82], [6.21, 7.73, 7.25], [5.51, 7.53, 1.41], [1.72, 2.86, 0.12], [0.26, 7.45, 1.95], [9.1, 10.0, 8.2], [4.36, 5.25, 9.57], [2.73, 7.26, 6.51], [8.6, 10.9, 5.14], [4.1, 8.66, 9.86], [0.45, 7.12, 8.79], [0.22, 8.98, 4.94], [6.99, 2.85, 8.82], [3.48, 2.8, 3.43]], "N": [[3.81, 8.95, 1.1], [1.69, 2.02, 3.99], [6.81, 2.61, 6.51], [4.93, 0.45, 6.27], [6.73, 10.82, 4.16], [8.98, 9.19, 3.77], [2.25, 6.82, 2.5], [9.5, 8.46, 1.1]], "O": [[6.13, 0.99, 8.77], [6.1, 4.26, 10.4], [7.18, 6.52, 0.34], [6.81, 8.44, 5.34], [2.45, 7.46, 8.52], [7.46, 4.16, 4.34], [4.56, 10.75, 10.35], [5.66, 5.66, 6.01], [9.8, 9.66, 6.36], [3.0, 4.14, 10.37], [1.01, 9.38, 2.77], [8.21, 10.03, 10.0], [4.33, 6.7, 0.06], [0.01, 2.58, 2.12], [8.9, 1.19, 8.34], [3.18, 2.19, 1.56], [4.86, 7.93, 3.42], [0.19, 0.15, 8.91], [9.81, 0.22, 1.93], [1.58, 0.28, 0.68], [1.89, 4.26, 2.83], [7.89, 8.1, 8.26], [2.0, 5.82, 5.09], [0.59, 7.54, 6.59], [10.25, 8.62, 9.13], [8.29, 4.16, 0.99], [7.75, 1.89, 2.55], [2.26, 8.75, 5.02], [10.42, 1.92, 10.55], [7.26, 7.01, 3.21], [10.76, 0.03, 4.5], [4.05, 4.9, 3.75], [7.56, 1.83, 10.66], [8.61, 3.96, 8.81], [2.36, 9.71, 9.55], [4.44, 8.28, 6.23], [4.22, 3.22, 5.98], [6.22, 8.76, 10.87], [5.4, 4.06, 8.16], [2.16, 1.6, 9.58], [10.76, 5.43, 7.64], [7.49, 10.32, 1.7], [10.71, 4.26, 4.32], [9.58, 6.23, 9.96], [5.48, 9.48, 8.25], [5.6, 0.8, 1.56], [7.44, 10.54, 6.93], [0.33, 4.23, 10.56], [8.77, 6.82, 5.37], [0.85, 6.83, 10.85], [10.87, 2.83, 8.03], [5.25, 2.13, 4.07], [8.95, 1.92, 5.0], [3.45, 5.4, 7.39], [10.86, 7.2, 3.97], [10.33, 5.69, 1.69], [5.88, 5.2, 1.94], [9.14, 4.17, 6.33], [3.79, 10.59, 3.33], [5.14, 6.99, 8.7]], "Si": [[5.4, 2.02, 5.72], [9.85, 4.08, 7.81], [9.0, 9.7, 2.09], [10.62, 5.59, 0.12], [2.55, 5.61, 3.55], [1.57, 0.12, 9.89], [6.78, 0.64, 2.68], [4.69, 4.56, 6.77], [5.93, 10.89, 7.53], [6.94, 4.95, 0.7], [8.03, 7.88, 4.37], [0.69, 3.29, 3.46], [10.32, 1.62, 8.97], [8.06, 3.17, 5.5]]}}, "density": {"method": "The volume that VASP's r²SCAN+rVV10 gave after the learned potential's quench.", "known_error": "It was 4% from the measured density (root mean square) in 45 oxide glasses and dense films.", "g_per_cm3": 6.87}, "thermal_conductivity": {"method": "Calculated by the harmonic theory of Allen and Feldman, in r²SCAN+rVV10 without spin, by our plane-wave PAW DFT code. That relaxed the cell's atoms again at its volume, to 0.003 eV/Å, and found its force constants by perturbation theory, at 500 eV and Γ. They were interpolated to 4×4×4 wavevectors, with the long-ranged forces of the Born charges. A mode's diffusivity sums its couplings to the others by the heat flux, and we gave that sum's delta function a Gaussian's standard deviation of 1.3 meV, which is four spacings of the lower half of the modes. The modes have Bose–Einstein statistics, and the structure is frozen at every temperature. Anharmonicity, the long free paths of sound waves, any electrons' heat and a film's interfaces are left out.", "known_error": "It usually reads low, and it failed its check on films. For about 55 bulk oxide glasses at room temperature, it gave a median 0.8 of the measured value, and 0.65 to 1.1 for eight in ten. About a quarter of those were measured as diffusivities, which we multiplied by our own heat capacities. For 19 oxide and nitride films the median was 0.8 too, but that range was 0.5 to 1.6, and it predicted the changes between one laboratory's films no better than assuming none. In–Zn and In–Ga–Zn oxides read 0.45 to 0.75, and no oxide of Hf or Zr could be checked. Other temperatures are nearly unchecked, and the cold values can be much lower still, as Si₃N₄'s was at 100 K.", "at_300_k_w_per_m_k": 0.669, "along_x_y_and_z_at_300_k_w_per_m_k": [0.626, 0.694, 0.689], "by_temperature_w_per_m_k": {"100 K": 0.329, "150 K": 0.452, "200 K": 0.546, "250 K": 0.616, "300 K": 0.669, "400 K": 0.74, "500 K": 0.782, "600 K": 0.808}}, "dielectric_response": {"method": "Perturbation theory in r²SCAN+rVV10 by our DFT code, on a shifted 2×2×2 mesh, with the ions' part from the harmonic modes at Γ. One soft mode can dominate that part in a cell.", "known_error": "These weren't themselves checked against measurements. In 356 oxide cells both constants were a median 2% above those of a method in VASP, whose static constant erred by about 25% against measured oxides. That one was 1.6 to 1.8 times too high for five of nine films with much La or Zr, and only 0.4 to 0.6 of the four highest measured constants, those of Nb₂O₅, SrTa₂O₆, LaLuO₃ and a bismuth borate.", "electronic_dielectric_constant": 3.82, "static_dielectric_constant": 13.8, "mean_born_charges_e": {"Hf": 4.81, "N": -2.59, "O": -2.21, "Si": 3.4}}, "run_times": ["r²SCAN+rVV10 relaxation, perturbation theory with a field and Allen–Feldman sums in our DFT code (104 atoms): 727 s on 16 vCPUs (AMD EPYC)."]}